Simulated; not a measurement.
{"formula": "Sr5SeS4", "space_group": "C2/m", "property": "point defect", "of": {"defect": "S vacancy", "site": ["S", "4i", 0.4008, 0, 0.0996]}, "method": {"name": "HSE06 supercell at one k-point, with the atoms held where r²SCAN+rVV10 left them after a search in PBEsol, and corrected for its size", "program": "VASP 6.6.1, with our DFT code for the band gap and the permittivities, and pydefect 0.10.1 for the correction", "known_error": "Seven anion vacancies' levels were 0.5 eV from measured ones on average."}, "notes": ["The remaining notes are on the crystal's structure and ground state.", "The gap in r²SCAN+rVV10 is typically 20 to 30% too narrow, by our tests."], "caution": "Some of these results are doubtful; see the notes after them.", "values": {"host_band_gap_eV": 3.29, "stable_charges": [2, 1, 0], "further_charges_may_be_stable": true, "transition_levels": [{"charges": "+2/+1", "above_valence_band_eV": 1.61, "below_conduction_band_eV": 1.69}, {"charges": "+1/0", "above_valence_band_eV": 2.74, "below_conduction_band_eV": 0.55}]}, "structure": {"cell": {"a": 14.216, "b": 4.285, "c": 10.502, "beta": 119.5}, "sites": [["Sr", "2a", 0, 0, 0], ["Sr", "4i", 0.2019, 0, 0.8045], ["Sr", "4i", 0.3969, 0, 0.6034], ["Se", "2c", 0, 0, 0.5], ["S", "4i", 0.2007, 0, 0.2981], ["S", "4i", 0.4008, 0, 0.0996]], "relaxed_in": "r²SCAN+rVV10", "starting_structure": "a calculated one from the Alexandria database"}, "ground_state": {"method": "r²SCAN+rVV10", "program": "our DFT code", "energy_above_hull_meV_per_atom": 5, "magnetic_order": "none"}, "notes_on_the_results": {"notes": ["Charges from +2 to 0 were calculated, in a supercell of 50 atoms whose images lie 10.5 Å apart. There, at one mean-value k-point, away from Γ, VASP relaxed seven defect structures with PBEsol, and then, with r²SCAN+rVV10, the best at each charge that the defect held. A relaxation stops, often at its first step in the second functional, once it is predicted to gain under 4 meV more in the first or 8 meV in the second, and that gain is counted. One that runs out of steps may have up to 50 meV left. The size correction (after Kumagai and Oba) uses a static permittivity of 10.3. Of two sites it is on the one that is lowest at a charge of +2, by 0.02 eV in PBEsol. Its other charges were started only there, and on another site its levels may differ.", "VASP then ran HSE06 on three of the defect's structures and on the perfect cell, with the atoms held. Those are the states that were stable in r²SCAN or might become so, and the hybrid hasn't tested any other charge. The valence-band top is the perfect cell's highest level, moved by r²SCAN's step from its k-point to the true top, and the gap of 3.3 eV is HSE06's by our DFT code.", "As the Fermi level rises through the gap, the defect's charge goes from +2 to +1, then 0. (+2/+1) lies 1.61 eV above the valence-band top and 1.69 eV below the conduction-band bottom. (+1/0) lies 2.74 eV above the valence-band top and 0.55 eV below the conduction-band bottom. No negative state was found to be stable in the gap.", "Counting from the valence-band top, the study from r²SCAN+rVV10's energies, in the same gap, has (+2/+1) at 1.48 eV; (+1/0) at 2.76 eV.", "At a charge of +2, its 6 nearest Sr (at first 3.00 to 3.03 Å away) move about 0.2 Å outwards. At a charge of +1, with one unpaired electron and 69% of the atoms' spin on six Sr, its 6 nearest Sr (at first 3.00 to 3.03 Å away) move about 0.1 Å outwards. At a charge of 0, its 6 nearest Sr (at first 3.00 to 3.03 Å away) move by under 0.05 Å on average.", "No run was made at a negative charge, since the search stops where PBEsol shows no level of the defect's own for more electrons, so such a state isn't ruled out.", "HSE06 often makes so wide a gap too narrow, by a few tenths of an eV or, in the widest, by over 2 eV, so levels may lie further from one edge or both than is given, and one just inside the true gap may be missed."]}, "run_times": {"this_property": ["Our DFT code, r²SCAN single point, 2 runs (10 atoms): 6 s (36 k-points) and 16 s (144 k-points) on 4 vCPUs (AMD EPYC).", "Our DFT code, r²SCAN single point with band energies (10 atoms, 36 k-points, bands at 86 k-points): 8 s on 16 vCPUs (AMD EPYC).", "Our DFT code, r²SCAN single point with band energies (10 atoms, 36 k-points, bands at 33 k-points): 13 s on 4 vCPUs (AMD EPYC).", "Our DFT code, HSE06 single point with band energies (10 atoms, 36 k-points, bands at 1 k-point): 43 s on 16 vCPUs (Intel Xeon).", "Our DFT code, r²SCAN single point with band energies (10 atoms, 81 k-points, bands at 4 k-points): 12 s on 4 vCPUs (Intel Xeon).", "Our DFT code, r²SCAN DFPT Γ-point phonons, permittivity and Born charges with their ground state (10 atoms, 36 k-points, further k-points of its own for the field's response): 22 s on 16 vCPUs (Intel Xeon).", "pydefect, finite-size charge corrections, 9 runs: 2 to 3 s each on 4 vCPUs (AMD EPYC), summing to 25 s.", "Its runs, timed or not, include those on the perfect crystal, and the semilocal search for the defect's structures."]}}